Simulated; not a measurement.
{"material": "TaCo₂Ga on ZnO(0001)", "family": "contacts to zinc oxide and gallium oxide", "design": {"semiconductor": "ZnO", "face": "(0001)", "contact": "TaCo2Ga"}, "method": "Our DFT code. The contact is strained by up to 7% to fit the semiconductor's face, in up to eight orientations. For each, the learned potential PET-MAD searches where the two crystals end and how their outer atoms lie. Cells are ranked by its interface energy plus its energy for straining 1 nm of the contact. The lowest four, of those within 0.4 J/m² of the lowest, are relaxed in r²SCAN with PAW at 480 eV. Each alternates semiconductor and contact, with no vacuum and two interfaces, which are searched separately. Unless the face is polar, its barrier is the mean of the two. The electrostatic potential in the semiconductor's middle places the bulk's HSE06 band edges against r²SCAN's Fermi level, and the result is the mean over the cells. A cell's k-mesh is shifted to leave out the zone's centre and its other high-symmetry points, so that r²SCAN's narrow gap holds the Fermi level back less. VASP supplied the edges' small steps from the k-mesh to the true extrema, and the valence edge's rise by spin–orbit coupling.", "check_against_measurements": {"summary": "This method failed its comparison with measurements on such contacts. Against published electron barriers of 28 contacts on ZnO and β-Ga₂O₃, it was 0.57 eV off (root mean square), and 0.28 eV too low on average. The difference between two contacts was 0.75 eV off, which is worse than the 0.25 eV of predicting none, as it makes barriers vary with the metal far more than measured ones do. Compounds and interface energies are unchecked. That comparison came before the search was made to favour stoichiometric faces, and a rerun of most of its cases was still worse than predicting none. The calculated gaps of ZnO and β-Ga₂O₃ are only 2.50 and 4.19 eV, against a measured 3.35 (as quoted in Allen's thesis, University of Canterbury, 2008) and 4.88 (as quoted by Mock et al., Physical Review B 96, 245205, 2017), so hole barriers are probably too low. So these values are this method's, and aren't known to be a real contact's.", "properties": {}}, "no_result": "1 of its 1 cells gave no result, as their electrons didn't reach self-consistency, their distances or energies were impossible, or their runs were lost.", "run_times": ["structure search with the learned potential PET-MAD (200 atoms): 836 s on 16 vCPUs (Intel Xeon).", "r²SCAN relaxation in our DFT code (200 atoms): 8,087 s on 16 vCPUs (Intel Xeon).", "a step, with no result: 22,534 s on 60 vCPUs (Intel Xeon)."]}